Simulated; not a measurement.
{"formula": "BiInS2", "space_group": "C2/c", "property": "electric field gradients and quadrupole couplings", "method": {"name": "r²SCAN+rVV10", "program": "dft", "known_error": "In our tests on 74 crystals, 83 quadrupole couplings of various elements lay typically 10% from the measured ones, and within 25% four times in five, though small ones can be far off."}, "notes": ["The gradients are for atoms at rest. Vzz is the tensor's principal value of largest size. A coupling is the size of eQVzz/h, for the isotope's tabulated quadrupole moment Q (Stone, IAEA, INDC(NDS)-0833, 2021, and for Bi arXiv:2503.19488). The gradients are calculated with harder PAW data than usual, which can change the gradients at elements other than Bi by about a tenth.", "Spin–orbit coupling is left out, which can move the gradients at and beside Bi and In. In our tests it moved some heavy elements' by next to nothing, and Bi's in Bi₂Se₃ by over half."], "caution": "Some of these results are doubtful; see the notes after them.", "values": {"sites": {"Bi": {"Vzz_1e21_V_per_m2": 80.8, "asymmetry": 0.07, "Vzz_axis": "towards a neighbouring S", "isotope": "209Bi", "quadrupole_coupling_size_MHz": 824, "highest_NQR_line_MHz": 137}, "In": {"Vzz_1e21_V_per_m2": -7.43, "asymmetry": 0.34, "isotope": "115In", "quadrupole_coupling_size_MHz": 139, "highest_NQR_line_MHz": 22.9}, "S": {"Vzz_1e21_V_per_m2": 3.37, "asymmetry": 0.53, "isotope": "33S", "quadrupole_coupling_size_MHz": 5.66, "highest_NQR_line_MHz": 2.96}}}, "structure": {"cell": {"a": 17.09, "b": 3.641, "c": 6.649, "beta": 105.08}, "sites": [["Bi", "4a", 0, 0, 0], ["In", "4c", 0.25, 0.25, 0], ["S", "8f", 0.1614, 0.2331, 0.6107]], "relaxed_in": "r²SCAN+rVV10", "starting_structure": "a calculated one from the Alexandria database"}, "ground_state": {"method": "r²SCAN+rVV10", "program": "dft", "energy_above_hull_meV_per_atom": 43, "magnetic_order": "none"}, "notes_on_the_results": {"notes": ["Among the atoms of Bi, Vzz lies along 2 different directions.", "By Löwdin's projections, Bi's p orbital along the axis of Vzz holds 0.66 electrons, and the two across it 1.04 each on average. These counts move charge from anions to cations, so they compare only between sites with like neighbours, and to about 0.03 electron. In our tests such counts followed large changes of a gradient, but not always those of about 10%.", "At In and S, a coarser mesh of k-points may change the gradient by up to a quarter, or by 0.04 × 10²¹ V/m² where it is small.", "The remaining notes are on the crystal's structure and ground state.", "Another structure of this formula, one from Alexandria in space group P2_1/m, lies 13 meV per atom below the crystal."]}, "run_times": {"this_property": ["r²SCAN+rVV10 single point with electric field gradients, 2 runs (8 atoms, 800 eV cutoff): 39 s (1,080 k-points) and 66 s (2,112 k-points) on 16 vCPUs (AMD EPYC).", "r²SCAN+rVV10 single point (8 atoms, 480 k-points): 15 s on 16 vCPUs (AMD EPYC).", "Together these used 32 vCPU-minutes."]}}